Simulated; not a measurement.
{"formula": "Am2O2(CO3)", "space_group": "Cmcm", "property": "orbital make-up of the electronic states", "method": {"name": "r²SCAN, with Löwdin's projections of the states", "program": "our DFT code", "known_error": "In our tests on 61 crystals, our DFT code and VASP agreed within 0.05 eV on a centre and 1 point on a share nine times in ten, but another choice of orbitals often changes a share by 10 to 60% of itself, and typically moves a centre by 0.1 eV, or by 0.3 for an early metal's d and 0.7 for a metal's p."}, "notes": ["Our DFT code projects the states on free atoms' orbitals, made orthogonal by Löwdin's method, and our own script averages over energy, so counts and shares are approximate.", "A shell's centre is the mean energy of the middle 80% of its filled states, over all its element's atoms, and its marks are the means around their 10% and 90% points. Its count includes its share of the bonds, so a formally empty shell has one too.", "What a shell has below the lowest energy that is counted, as in the 2s bands of N, O and F, is left out, so its count can be short.", "Energies are from the valence-band top, and states are counted down to −12 eV. A shell may have gaps between its marks, so its centre is a mean and needn't be a level. Weight in a distant band can pull a mark far out, and the centre too.", "In reality the 5f states of Am are much changed by spin–orbit coupling and by correlation, which are left out, so their figures are only a rough guide.", "The shares of the highest filled and the lowest empty state are means over any states that are degenerate with them. Those within 0.3 eV can differ, since a flatter band nearby can outweigh that state.", "The rest of the states lies in shells that aren't named, such as most elements' outer s, or in no orbital, as between the atoms. Most metals' empty p shells aren't projected on, so their neighbours' counts and shares take in part of that weight.", "The d shell of Am is wide enough to take in part of the neighbours' states, so its weight in the filled states can be too high.", "The remaining notes are on the crystal's structure and ground state.", "Nearly all the compounds of Am from which the hull is built are copies of like elements' compounds, so a missing competing phase is likelier than usual.", "A partly filled 5f shell has several states in r²SCAN, and a calculation can end in one that is up to 0.1 eV per atom above the lowest, with another gap and another ranking of the magnetic orders. In our tests against measurement, r²SCAN bound trivalent americium too weakly, by about 0.8 eV for each Am atom, and tetravalent by 0.4. So it can make americium divalent where it really isn't.", "The ground state's moments on americium are the spins alone, without the orbital moments that spin–orbit coupling brings. In trivalent americium, the usual kind, the orbital moment cancels the spin, so americium may really have no moment.", "r²SCAN puts the filled 5f levels of americium too high and the empty ones too low, so the real gap may be much wider than r²SCAN's, as it was by 1.5 to 2 eV in our tests of three dioxides.", "The ground state's two gaps alone don't show whether spin–orbit coupling has inverted the bands.", "With spin–orbit coupling a gap in r²SCAN is usually too narrow, unless the bands are inverted, so it needn't be nearer the real one than the gap without.", "r²SCAN can choose the wrong magnetic order, or give one to a crystal that really has none."], "caution": "The crystal's structure or ground state is in some doubt; see the notes after the results.", "structure": {"cell": {"a": 3.939, "b": 6.999, "c": 15.503}, "sites": [["Am", "8f", 0, 0.1679, 0.0939], ["C", "4c", 0, 0.4218, 0.25], ["O", "4c", 0, 0.2389, 0.25], ["O", "8f", 0, 0.1645, 0.5554], ["O", "8f", 0, 0.4923, 0.6766]], "relaxed_in": "r²SCAN", "starting_structure": "a guess, made by putting other elements into another crystal's structure, with its cell estimated from like compounds, by learned potentials and a fit to DFT's volumes"}, "values": {"filled_shells": {"Am 6d": {"electrons_per_atom": 1.1, "centre_eV": -4.72, "lower_mark_eV": -8.6, "upper_mark_eV": -2.8}, "Am 5f": {"electrons_per_atom": 6.2, "centre_eV": -0.81, "lower_mark_eV": -2.5, "upper_mark_eV": -0.2}, "C 2p": {"electrons_per_atom": 1.4, "centre_eV": -8.55, "lower_mark_eV": -9.0, "upper_mark_eV": -7.6}, "O 2p": {"electrons_per_atom": 4.7, "centre_eV": -4.73, "lower_mark_eV": -9.0, "upper_mark_eV": -3.0}}, "shares_within_0.3_eV_of_the_valence_band_top_percent": {"Am 5f": 85, "O 2p": 11, "Am 6d": 2, "the rest": 2}, "shares_within_0.3_eV_of_the_conduction_band_bottom_percent": {"Am 5f": 86, "O 2p": 7, "Am 6d": 2, "C 2p": 1, "the rest": 3}, "shares_of_the_highest_filled_state_percent": {"Am 5f": 83, "O 2p": 13, "Am 6d": 1, "the rest": 3}, "shares_of_the_lowest_empty_state_percent": {"Am 5f": 92, "O 2p": 3, "Am 6d": 1, "the rest": 4}, "other_spins_edge_below_the_valence_band_top_eV": 2.43, "other_spins_edge_above_the_conduction_band_bottom_eV": 1.98, "top_and_bottom_have_opposite_spins": false}, "ground_state": {"method": "r²SCAN", "program": "our DFT code", "energy_above_hull_meV_per_atom": 0, "magnetic_order": "ferromagnetic", "kind_of_order_is_decided_in_this_method": false}, "notes_on_the_results": {"notes": ["The remaining notes are on the crystal's structure and ground state.", "The magnetic order is undecided, since the lowest states are too close to rank with confidence.", "The gap depends on the order: in r²SCAN and on the same k-points, another state, with opposed spins and no net moment, has a gap that is 0.30 eV wider."]}, "run_times": {"this_property": ["Our DFT code, r²SCAN single point with density of states (16 atoms, 243 k-points, 1,024-point k-mesh for the density of states, spin-polarised): 2.2 min on 16 vCPUs (Intel Xeon)."]}}